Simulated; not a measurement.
{"formula": "Ba4Cu3Ge20", "space_group": "Pm-3n", "property": "sound speeds, the Debye temperature, and rough estimates of the thermal conductivity", "method": {"name": "Christoffel's equation for sound, starting from the crystal as relaxed in vdW-DF2", "program": "VASP 6.6.1", "run_in": "vdW-DF2", "by_quantity": ["Debye temperature, longitudinal speed of sound, transverse speed of sound: vdW-DF2, from the elastic constants"], "in_general": "The elastic constants, from strained cells in the ground state's own method, give the speeds and the Debye temperature. Cahill's model gives the conductivity of a glass, and Slack's formula a rough one for the crystal, with no scattering calculated and the anharmonicity guessed from Poisson's ratio. In our test on 51 measured crystals, with r²SCAN's elastic constants, Slack's was typically off by a factor of 2.6, either way. The ground state's own program gives the stresses. Our own scripts fit the elastic constants to them, and apply the published formulas."}, "caution": "Some of these results are doubtful; see the notes after them.", "structure": {"cell": {"a": 11.206}, "sites": [["Ba", "2a", 0, 0, 0], ["Ba", "6c", 0.25, 0, 0.5], ["Cu", "6d", 0.25, 0.5, 0], ["Ge", "16i", 0.183, 0.183, 0.183], ["Ge", "24k", 0, 0.1188, 0.3177]], "relaxed_in": "vdW-DF2", "starting_structure": "a measured one from the Crystallography Open Database"}, "values": {"longitudinal_sound_speed_of_a_polycrystal_in_km/s": 3.54, "shear_sound_speed_of_a_polycrystal_in_km/s": 1.83, "Debye_mean_of_the_sound_speeds_in_km/s": 2.04, "highest_sound_speed_in_any_direction_in_km/s": 3.68, "lowest_sound_speed_in_any_direction_in_km/s": 1.58, "acoustic_impedance_of_a_polycrystal_in_MRayl": 18.3, "Debye_temperature_from_the_elastic_constants_in_K": 205, "least_lattice_thermal_conductivity_at_300_K_by_Cahill's_model_in_W/(m_K)": 0.44, "lattice_thermal_conductivity_at_300_K_by_Slack's_formula_in_W/(m_K)": null}, "notes_on_the_results": {"notes": ["Sound, from the elastic constants by VASP's vdW-DF2: in a polycrystal 3.54 km/s lengthwise and 1.83 in shear, from a bulk modulus of 41.6 GPa, a shear modulus of 17.4 GPa and a density of 5.17 g/cm³. Its acoustic impedance is 18.3 MRayl.", "The three waves' speeds in km/s are 3.37, 2.03 and 2.03 along a. Over all directions they range from 1.58 to 3.68.", "Debye temperature: 205 K, from a mean speed of 2.04 km/s, which is over the single crystal's directions and weights the slowest waves most.", "Cahill's model gives 0.44 W/(m K) at 300 K for the conductivity that its lattice would have as a glass, which is roughly the least that it could have.", "In vdW-DF2 it is a metal, whose electrons carry and scatter heat, so Slack's estimate is left out.", "A strain moves atoms by up to 0.15 Å, so a constant may depend on the strain's size."]}, "run_times": {"this_calculation": ["The learned potential PET-OMat, finite-difference Hessian to precondition DFT's relaxation, 3 runs (54 atoms): 11 to 20 s each on 4 vCPUs, summing to 51 s.", "VASP, vdW-DF2 relaxation in a fixed cell for the elastic constants, 3 runs (54 atoms, 5×5×5 k-mesh): from 45 min (2 steps) to 7.7 h (7 steps) on 32 vCPUs (AMD EPYC), summing to 14 h.", "VASP, vdW-DF2 single point for the elastic constants (54 atoms, 5×5×5 k-mesh): 29 min on 32 vCPUs (AMD EPYC).", "Together these used 461 vCPU-hours."]}}